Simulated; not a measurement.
{"formula": "La3MgFe8", "space_group": "R3m", "property": "Bader charges", "method": {"name": "r²SCAN, with Bader's analysis of the density", "program": "our DFT code", "known_error": "In our tests on over 100 crystals, our DFT code's and VASP's mean charges of an element differed by 0.01 e in the median, and by about 0.3 e at most, in perchlorates, where our DFT code's match a calculation with all the electrons."}, "notes": ["Sites are numbered by element in the order of the structure's list, and are given only where an element's atoms differ by 0.05 e or more.", "A Bader charge is not an oxidation state: in a salt it's usually smaller, and in an alloy it also counts how the atoms share the space.", "Our own script averages the atoms' charges, and gives any maximum of the density on a bond between two like atoms of a non-metal or metalloid to those atoms.", "Electrons between the atoms, as in an electride, count as an atom's unless the density has a maximum there.", "The remaining notes are on the crystal's structure and ground state.", "r²SCAN puts the magnetic metals Cr, Fe and Co too low in energy beside many of their compounds, so one that has been made can seem unstable, most of all where that element is among its competing phases.", "r²SCAN can give a metal moments that are too large, or that the real one lacks, and can choose the wrong order."], "structure": {"cell": {"a": 5.247, "c": 25.749}, "sites": [["La", "3a", 0, 0, 0], ["La", "3a", 0, 0, 0.1279], ["La", "3a", 0, 0, 0.5064], ["Mg", "3a", 0, 0, 0.6297], ["Fe", "3a", 0, 0, 0.316], ["Fe", "3a", 0, 0, 0.8158], ["Fe", "9b", 0.1686, 0.8314, 0.397], ["Fe", "9b", 0.1675, 0.8325, 0.9023]], "relaxed_in": "r²SCAN", "starting_structure": "a guess, made by putting other elements into a known structure and scaling its cell"}, "values": {"mean_charges_e": {"La": 0.95, "Mg": 1.49, "Fe": -0.54}, "charges_of_unlike_sites_e": {"Fe1": -0.6, "Fe2": -0.47, "Fe3": -0.52, "Fe4": -0.57}, "mean_basin_volumes_Å3": {"La": 20.9, "Mg": 6.5, "Fe": 16.9}}, "ground_state": {"method": "r²SCAN", "program": "our DFT code", "energy_above_hull_meV_per_atom": 229, "magnetic_order": "ferromagnetic"}, "run_times": {"this_property": ["Our DFT code, r²SCAN single point with Bader charges (12 atoms, 512 k-points, spin-polarised): 84 s on 16 vCPUs (Intel Xeon)."]}}